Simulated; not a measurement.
{"formula": "Na2ZnHf2Se6", "space_group": "C2/m", "property": "electric field gradients and quadrupole couplings", "method": {"name": "r²SCAN+rVV10", "program": "dft", "known_error": "In our tests on 74 crystals, 83 quadrupole couplings of various elements lay typically 10% from the measured ones, and within 25% four times in five, though small ones can be far off."}, "notes": ["The gradients are for atoms at rest. Vzz is the tensor's principal value of largest size. A coupling is the size of eQVzz/h, for the isotope's tabulated quadrupole moment Q (Stone, IAEA, INDC(NDS)-0833, 2021). A site's number counts its element's sites in the structure's order.", "Spin–orbit coupling is left out, which can move the gradients at and beside Hf. In our tests it moved some heavy elements' by next to nothing, and Bi's in Bi₂Se₃ by over half.", "The remaining notes are on the crystal's structure and ground state.", "The gap in r²SCAN+rVV10 is typically 20 to 30% too narrow, by our tests.", "With spin–orbit coupling a gap in r²SCAN+rVV10 is usually too narrow, so it needn't be nearer the real one than the gap without."], "values": {"sites": {"Na": {"Vzz_1e21_V_per_m2": -0.24, "asymmetry": 0.46, "Vzz_axis": "at 44° to its shortest bond (to Se)", "isotope": "23Na", "quadrupole_coupling_size_MHz": 0.605, "highest_NQR_line_MHz": 0.313}, "Zn": {"Vzz_1e21_V_per_m2": -2.6, "asymmetry": 0.13, "isotope": "67Zn", "quadrupole_coupling_size_MHz": 7.66, "highest_NQR_line_MHz": 2.29}, "Hf": {"Vzz_1e21_V_per_m2": -2.55, "asymmetry": 0.33, "isotope": "177Hf", "quadrupole_coupling_size_MHz": 208, "highest_NQR_line_MHz": 44.0}, "Se1": {"Vzz_1e21_V_per_m2": 4.47, "asymmetry": 0.03}, "Se2": {"Vzz_1e21_V_per_m2": 2.62, "asymmetry": 0.11}}}, "structure": {"cell": {"a": 6.58, "b": 11.554, "c": 7.278, "beta": 107.59}, "sites": [["Na", "4g", 0, 0.1636, 0], ["Zn", "2c", 0, 0, 0.5], ["Hf", "4h", 0, 0.3315, 0.5], ["Se", "4i", 0.2586, 0, 0.2874], ["Se", "8j", 0.2435, 0.1685, 0.7205]], "relaxed_in": "r²SCAN+rVV10", "starting_structure": "a calculated one from the Alexandria database"}, "ground_state": {"method": "r²SCAN+rVV10", "program": "dft", "energy_above_hull_meV_per_atom": 64, "magnetic_order": "none"}, "run_times": {"this_property": ["r²SCAN+rVV10 single point with electric field gradients (11 atoms, 180 k-points): 8 s on 16 vCPUs (AMD EPYC)."]}}